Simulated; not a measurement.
{"formula": "Ba2Ir4In13", "space_group": "Cmc2_1", "property": "orbital make-up of the electronic states", "method": {"name": "r²SCAN, with Löwdin's projections of the states", "program": "our DFT code", "known_error": "In our tests on 61 crystals, our DFT code and VASP agreed within 0.05 eV on a centre and 1 point on a share nine times in ten, but another choice of orbitals often changes a share by 10 to 60% of itself, and typically moves a centre by 0.1 eV, or by 0.3 for an early metal's d and 0.7 for a metal's p."}, "notes": ["Our DFT code projects the states on free atoms' orbitals, made orthogonal by Löwdin's method, and our own script averages over energy, so counts and shares are approximate.", "A shell's centre is the mean energy of the middle 80% of its filled states, over all its element's atoms, and its marks are the means around their 10% and 90% points. Its count includes its share of the bonds, so a formally empty shell has one too.", "Energies are from the Fermi level, and states are counted down to −12 eV, or −17 for Ba 5p, In 5s and In 5p. A shell may have gaps between its marks, so its centre is a mean and needn't be a level. Weight in a distant band can pull a mark far out, and the centre too.", "Densities of states are of both spins, and are converged to about 5%, except beside narrow peaks and in dips. Those at the Fermi level are averaged over about 0.1 eV, so beside a steep edge they take in its tail.", "The rest of the states lies in shells that aren't named, such as most elements' outer s, or in no orbital, as between the atoms. Most metals' empty p shells aren't projected on, so their neighbours' counts and shares take in part of that weight.", "The empty d shell of Ba is projected on for the shares, and not for the counts.", "The d shell of Ba is wide enough to take in part of the neighbours' states, so its weight at the Fermi level can be too high.", "These states are calculated without spin–orbit coupling, which would split Ba 5p, In 5p and Ir 5d."], "values": {"filled_shells": {"Ba 5p": {"electrons_per_atom": 5.9, "centre_eV": -13.86, "lower_mark_eV": -14.1, "upper_mark_eV": -13.1}, "Ir 5d": {"electrons_per_atom": 8.2, "centre_eV": -2.56, "lower_mark_eV": -4.4, "upper_mark_eV": -1.1}, "In 5s": {"electrons_per_atom": 1.1, "centre_eV": -5.71, "lower_mark_eV": -8.8, "upper_mark_eV": -2.2}, "In 5p": {"electrons_per_atom": 2.1, "centre_eV": -3.31, "lower_mark_eV": -7.9, "upper_mark_eV": -0.6}}, "states_at_the_fermi_level_per_eV_per_atom": 0.29, "mean_states_per_eV_per_atom_in_ranges_from_the_fermi_level": {"−1.5 to 0 eV": 0.51, "−0.3 to 0 eV": 0.31, "0 to 0.3 eV": 0.29, "0 to 1.5 eV": 0.31}, "shares_at_the_fermi_level_percent": {"In 5p": 50, "Ir 5d": 27, "Ba 5d": 10, "In 5s": 9, "the rest": 5}, "states_at_the_fermi_level_per_eV_per_atom_of_its_element": {"Ba 5d": 0.26, "Ir 5d": 0.37, "In 5s": 0.036, "In 5p": 0.21}}, "structure": {"cell": {"a": 4.516, "b": 29.176, "c": 13.753}, "sites": [["Ba", "4a", 0, 0.0399, 0], ["Ba", "4a", 0, 0.2475, 0.3231], ["Ir", "4a", 0, 0.0818, 0.6923], ["Ir", "4a", 0, 0.0883, 0.3126], ["Ir", "4a", 0, 0.1849, 0.6289], ["Ir", "4a", 0, 0.1907, 1.0006], ["In", "4a", 0, 0.0027, 0.2536], ["In", "4a", 0, 0.1145, 0.5001], ["In", "4a", 0, 0.1464, 0.1644], ["In", "4a", 0, 0.1561, 0.8211], ["In", "4a", 0, 0.2749, 0.6046], ["In", "4a", 0, 0.2844, 0.0183], ["In", "4a", 0, 0.3494, 0.836], ["In", "4a", 0, 0.3598, 0.1665], ["In", "4a", 0, 0.3624, 0.4857], ["In", "4a", 0, 0.4286, 0.6797], ["In", "4a", 0, 0.4316, 0.3223], ["In", "4a", 0, 0.4549, 0.8969], ["In", "4a", 0, 0.4627, 0.1079]], "relaxed_in": "r²SCAN", "starting_structure": "a measured one from the Crystallography Open Database"}, "ground_state": {"method": "r²SCAN", "program": "our DFT code", "energy_above_hull_meV_per_atom": 0, "magnetic_order": "none"}, "notes_on_the_results": {"notes": ["Within 1.5 eV of the Fermi level the density of states, per eV and atom and averaged over about 0.1 eV, is highest (0.62) at −1.25 eV. Within 1.5 eV of the Fermi level it is lowest (0.25) at +0.85 eV."]}, "run_times": {"this_property": ["Our DFT code, r²SCAN single point with density of states, 2 runs (38 atoms, 192 k-points, 1,125-point k-mesh for the density of states): 23 to 28 min each on 16 vCPUs (AMD EPYC).", "Of these, the runs added for the analysis of the shells (methods run: r²SCAN) used 7.5 vCPU-hours.", "Of these, the runs added for the analysis of the Fermi level (methods run: r²SCAN) used 6.1 vCPU-hours.", "A calculation may also rest on runs that weren't added for it."]}}